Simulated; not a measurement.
{"formula": "K3Gd(PO4)2", "space_group": "P2_1/m", "property": "magnetocrystalline anisotropy and orbital moments", "method": {"name": "r²SCAN with spin–orbit coupling, in the projected form, by second variation, and then self-consistently", "program": "dft", "known_error": "On insulators of Gd and Eu in our tests, the results that passed our checks missed the measured anisotropy by up to 0.4 meV for each such atom. r²SCAN has no unique form for spins that can tilt. On 60 random magnets with small cells, in the DFT code but with older PAW data and coarser k-meshes, the spin–orbit part in its multicollinear form, which we trust less, differed from the projected form's by a median of 21%, and had the other sign for 6."}, "notes": ["These values belong to the calculated collinear order, which may well not be the real one, and another order would have others.", "A half-filled f shell has next to no orbital moment, so its own anisotropy is small. In our tests on gadolinium and on compounds of it and of europium, the results that passed our checks missed the measured anisotropy by up to 0.4 meV for each such atom in insulators, in r²SCAN, and by up to 1.8 in metals, in PBEsol.", "The anisotropy is for 0 K, and includes the dipolar energy. We haven't tested the orbital moments against measurements.", "The remaining notes are on the crystal's structure and ground state.", "The gap in r²SCAN is typically 20 to 30% too narrow, by our tests.", "r²SCAN can choose the wrong magnetic order, or give one to a crystal that really has none."], "caution": "Some of these results are doubtful; see the notes after them.", "structure": {"cell": {"a": 7.394, "b": 5.634, "c": 9.44, "beta": 90.82}, "sites": [["K", "2e", 0.0059, 0.25, 0.1906], ["K", "2e", 0.299, 0.25, 0.918], ["K", "2e", 0.8642, 0.25, 0.5908], ["Gd", "2e", 0.5064, 0.25, 0.2904], ["P", "2e", 0.3104, 0.25, 0.5734], ["P", "2e", 0.7321, 0.25, 0.9116], ["O", "2e", 0.2164, 0.25, 0.4258], ["O", "2e", 0.515, 0.25, 0.546], ["O", "2e", 0.6744, 0.25, 0.0684], ["O", "2e", 0.9374, 0.25, 0.8984], ["O", "4f", 0.2562, 0.0264, 0.6578], ["O", "4f", 0.3471, 0.5266, 0.1627]], "relaxed_in": "r²SCAN", "starting_structure": "a measured one from the Crystallography Open Database"}, "values": {"anisotropy_constant_MJ_per_m3": 0.073, "anisotropy_energy_meV_per_magnetic_atom": 0.09, "easy_axis": "[−0.42 0 1]", "hard_axis": "[1 0 0.26]", "direction_is_clear_of_the_known_error": false, "spin_magnetisation_T": 0.41, "orbital_moments_μB": {"spins along [−0.42 0 1]": {"Gd": 0.016}, "spins along b": {"Gd": 0.015}}}, "measured": ["Measured: saturation moment per atom 0.4807 μB (powder, in a saturating field, 1.8 K, saturation of M(H) up to 7 T)."], "ground_state": {"method": "r²SCAN", "program": "dft", "energy_above_hull_meV_per_atom": 0, "magnetic_order": "ferromagnetic", "kind_of_order_is_decided_in_this_method": false}, "notes_on_the_results": {"notes": ["Spin–orbit coupling is added to the collinear state by second variation, and then self-consistently. In r²SCAN the spin moments within atomic spheres are Gd 6.86 μB. Without spin–orbit coupling, and on a rough k-mesh, the gap is about 4.5 eV. With the coupling, the narrowest in the self-consistent runs is 4.27 eV.", "The easiest direction comes out as [−0.42 0 1]. Spins along b cost 0.090 meV per magnetic atom more, and along [1 0 0.26], the hardest, 0.113. The barrier between the first two is K = 0.073 MJ/m³. K is less than semilocal functionals can miss by for half-filled f shells, so which direction is easier isn't settled.", "In meV per magnetic atom, the energy along b less that along [−0.42 0 1] is made of +0.095 from spin–orbit coupling in second variation, +0.001 from making it self-consistent and −0.006 from the dipolar fields between the atoms (without a sample's shape). Half the change in each element's spin–orbit energy is K +0.000, Gd +0.098, P +0.000, O +0.001. That splits what two elements cause together equally between them, and would add up to the first part if second order were exact.", "Orbital moments are means over a site's atoms, projected on orthogonalised (Löwdin) atomic orbitals, in second variation, and positive where parallel to the atom's spin.", "The anisotropy field 2|K|/M would be 0.44 T and the hardness 0.73, but no field, magnetic hardness or energy product is given as a value, since K's sign isn't settled.", "The dipolar part is summed over the spin density of the run without spin–orbit coupling. It leaves out each atom's field on itself, taking an atom to be all the points that lie nearest to it. With touching spheres as the atoms, it would be −0.005 meV per magnetic atom, in place of −0.006.", "In its projected form, r²SCAN sees the spin density only along the direction that is being tested, so a tilt of the spins away from that direction has no exchange field.", "The finest k-mesh has 192 points, with a smearing of 0.05 eV. The directions are compared by their free energies at that smearing. The PAW data and the cutoff, of 594 eV, are the defaults of the DFT code.", "The remaining notes are on the crystal's structure and ground state.", "The magnetic order is undecided, since the lowest states are too close to rank with confidence."]}, "run_times": {"this_property": ["r²SCAN single point (28 atoms, 24 k-points, spin-polarised): 45 s on 16 vCPUs (Intel Xeon).", "NumPy and SciPy, dipolar sum over the spin density: 19 s on 16 vCPUs (Intel Xeon).", "r²SCAN single point with force-theorem magnetic anisotropy, continued from the converged state, 2 runs (28 atoms, 24 k-points, spin-polarised): 81 s and 4.8 min (192-point k-mesh for the non-self-consistent bands) on 16 vCPUs (Intel Xeon).", "r²SCAN+SOC single point, 4 runs (28 atoms, 192 k-points, non-collinear): 5.9 to 12 min each on 16 vCPUs (Intel Xeon), summing to 35 min.", "Together these used 11 vCPU-hours."]}}